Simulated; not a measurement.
{"formula": "Y2VRu5Si2", "space_group": "P4/mbm", "property": "optical response and colour of a metal", "method": {"name": "r²SCAN", "program": "dft", "known_error": "In our tests on 21 metals, its reflectance near 633 nm missed the measured one by 4 percentage points in the median, but by 19 to 28 in copper, TiN and AuAl₂, and in an earlier test by 38 in VN."}, "notes": ["The spectrum is that of independent particles, without local fields or spin–orbit coupling. The free electrons' damping isn't calculated, but taken as 0.1 eV. The transitions between bands are smeared by 0.1 eV, and their lifetimes, which would smooth peaks and dips, are left out.", "A reflectance is a flat surface's at normal incidence, and the colour is that of its mirror reflection in daylight. They and ε are means over polarisations. The film is free-standing and has that mean ε, and the sunlight is AM1.5G. The sphere is far smaller than the wavelength, and a value for a range is a mean over photon energy. The dip is the lowest clear local minimum from 390 to 750 nm, and its place is only rough.", "The lowest plasmon is taken as the first energy at which ε₁ rises through zero with an ε₂ under 2, or under 5 if that zero is sharp. The strongest peak of energy loss can lie far higher. Over 8 eV ε₁ often grazes zero, so the plasmon can be many eV wide, and another zero could have counted. Its energy hasn't been tested against measurement."], "structure": {"cell": {"a": 9.929, "c": 3.17}, "sites": [["Y", "4g", 0.173, 0.673, 0], ["V", "2a", 0, 0, 0], ["Ru", "2c", 0, 0.5, 0.5], ["Ru", "8j", 0.0663, 0.2035, 0.5], ["Si", "4g", 0.3724, 0.8724, 0]], "relaxed_in": "r²SCAN", "starting_structure": "a guess, made by putting other elements into a known structure and scaling its cell"}, "values": {"unscreened_plasma_energy_of_free_electrons_eV": 2.48, "least_unscreened_plasma_energy_over_polarisations_eV": 2.11, "polarisation_of_plasmon_and_onset": "along c", "lowest_plasmon_eV": 19.33, "interband_onset_eV": null, "reflectance_percent": {"450 nm": 53, "550 nm": 55, "633 nm": 54, "650 nm": 54}, "permittivity_at_633_nm": {"ε1": 11, "ε2": 27}, "dip_in_reflectance": {"wavelength_nm": 430, "reflectance_percent": 51}, "interband_ε2": {"0.5 eV": 21, "0.75 eV": 13, "1 eV": 18, "1.25 eV": 31, "1.5 eV": 30, "2 eV": 27, "3 eV": 21, "5 eV": 10}, "colour_CIELAB": {"L*": 79, "a*": -2, "b*": 1, "C*": 2}, "sunlight_absorbed_by_an_opaque_piece_percent": 46, "daylight_through_a_10_nm_film_percent": 16, "width_of_hyperbolic_range_eV": 0.0, "absorption_of_a_small_sphere_in_water_um2_per_um3": {"400 to 700 nm": 9.6, "700 to 1350 nm": 2.8}, "mean_interband_ε2_from_800_to_2500_nm": 22}, "ground_state": {"method": "r²SCAN", "program": "dft", "energy_above_hull_meV_per_atom": 8, "magnetic_order": "none"}, "notes_on_the_results": {"notes": ["The free electrons' plasma energy is 2.48 eV (2.1 across c and 3.1 along c). The plasmon is given for light polarised along c, where the crystal conducts best. That polarisation's ε₁ first rises through zero at 0.57 eV, but with an ε₂ of 11 that is too damped to count as a plasmon. The lowest zero that is sharp, or has little loss, is the plasmon at 19.33 eV.", "Up to 8 eV, the mean ε₂ of the transitions between bands has a local peak of 32 at 1.4 eV. For light polarised along c, the ε₂ of the transitions between bands is already over 1 at 0.3 eV, the lowest energy that is looked at, so no onset is given. A clear window, in which it stays under 1 just above the plasmon, is looked for only where the plasmon lies under 5 eV.", "At 633 nm, depending on the polarisation, it reflects 56% across c and 51% along c, a contrast of 5 points.", "The absorption of a small sphere of it in water has no strong, clear peak between 0.5 and 5 eV, but rises to 52 μm² per μm³ by 5 eV. The sphere's plasmon needs ε₁ near −3.5 and a small ε₂.", "From 0.36 eV to 0.56 eV, ε₁ is negative for one polarisation and positive for another, and that is the widest of several such stretches. But to count as hyperbolic it has to be larger in size than ε₂ in both, and no such range is 0.05 eV wide. Within that stretch it comes nearest at 0.53 eV, where ε is 13 + 31i across c and −5.4 + 13i along c."]}, "run_times": {"this_property": ["r²SCAN single point with independent-particle optics (20 atoms, 180 k-points, 90-point k-mesh for the optics, 298 bands, k·p interpolation between the k-points): 3.1 min on 4 vCPUs (Intel Xeon)."]}}